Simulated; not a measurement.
{"formula": "PbIn2O5", "space_group": "Cmcm", "property": "relaxed structure and formation energy", "method": {"name": "r²SCAN", "program": "dft", "known_error": "On oxides and halides in our tests, it missed measured formation enthalpies by 0.07 eV per atom and volumes by 1% on average. Its competing phases and elements may have used any of our builds. Put on one zero, their energies agreed within 0.13 meV per atom in nine of ten, but about one magnetic run in fifty ended in another state."}, "notes": ["A learned potential took the relaxation's first steps, and DFT finished it. No distortion of lower symmetry was looked for, except any that an order of spins or orbitals brings, so the crystal may be unstable against one.", "The values with spin–orbit coupling rest on a further run, with no atom moved. All the others leave it out. In our tests on four compounds of Pb, formation energies lay 0.12 eV per atom below measured enthalpies on average without the coupling, and 0.03 below with it.", "The hull is built from a list of measured and predicted phases of these elements, in the same method. Most of those were relaxed by a learned potential and then loosely by DFT, which in a few left the potential's cell as it was.", "Without spin–orbit coupling, which lowers free atoms of Tl, Pb, Bi and Po, the cohesive energy is too high.", "A label such as O1 counts that element's sites, in the structure's order.", "The formation energy is relative to fcc Pb, tetragonal In and O₂ molecules.", "Our list of phases has no other structure of this formula, so none was compared.", "The gap of an oxide of Zn, Cd, In or tetravalent Sn in r²SCAN is often half the real one."], "structure": {"cell": {"a": 4.089, "b": 10.869, "c": 10.762}, "sites": [["Pb", "4c", 0, 0.1829, 0.25], ["In", "8f", 0, 0.1392, 0.5644], ["O", "4c", 0, 0.7628, 0.25], ["O", "8f", 0, 0.0476, 0.112], ["O", "8f", 0, 0.3002, 0.0773]], "relaxed_in": "r²SCAN", "before_relaxation": {"source": "a calculated one from the Alexandria database", "space_group": "Cmcm", "cell": {"a": 4.153, "b": 11.044, "c": 10.875}, "sites": [["Pb", "4c", 0, 0.1822, 0.25], ["In", "8f", 0, 0.1394, 0.5646], ["O", "4c", 0, 0.7628, 0.25], ["O", "8f", 0, 0.0471, 0.1114], ["O", "8f", 0, 0.2993, 0.0774]]}}, "values": {"formation_energy_eV_per_atom": -1.475, "energy_above_hull_meV_per_atom": 43, "cohesive_energy_eV_per_atom": 4.2, "band_gap_eV": 0.81, "gap_is_direct": false, "least_direct_gap_eV": 0.97, "density_g_per_cm3": 7.18, "volume_Å3_per_atom": 14.95, "magnetic_order": "none", "formation_energy_with_spin_orbit_eV_per_atom": -1.443, "band_gap_with_spin_orbit_eV": 0.82, "least_direct_gap_with_spin_orbit_eV": 0.98, "dimensions_of_bonding": 3, "is_polar": false, "nearest_neighbours_Å": {"In–O": 2.09, "Pb–O": 2.09}, "neighbours": {"Pb": "6 O (2 at 2.09, 2 at 2.22 and 2 at 2.25 Å)", "In": "6 O at 2.09 to 2.32 Å", "O1": "2 Pb at 2.22 Å and 2 In at 2.26 Å", "O2": "1 Pb at 2.09 Å and 2 In at 2.09 and 2.14 Å", "O3": "3 In (2 at 2.15 and 1 at 2.32 Å) and 1 Pb at 2.25 Å"}, "shortest_distances_of_other_pairs_Å": {"In–In": 3.33, "Pb–In": 3.42}, "lowest_mixture_of_other_formulas": [{"formula": "In2O3", "space_group": "Ia-3", "share_of_atoms": 0.625, "formation_energy_eV_per_atom": -1.851, "structure_is_from": "the Materials Project"}, {"formula": "PbO2", "space_group": "P4_2/mnm", "share_of_atoms": 0.375, "formation_energy_eV_per_atom": -0.964, "structure_is_from": "the Materials Project"}], "energy_above_that_mixture_meV_per_atom": 43}, "notes_on_the_results": {"notes": ["Through its 6 O, Pb shares edges with 6 In, and corners with 2 Pb (Pb–O–Pb 134°) and 2 In. Through its 6 O, In shares edges with 3 Pb and 3 In, and corners with 1 Pb and 3 In (In–O–In 124 to 144°).", "The relaxed crystal is itself among the listed phases, one from Alexandria.", "No moments survive from a start with parallel spins.", "The band gap is indirect, from the zone-boundary point k = (0, 1, 0) to Γ. The least direct gap lies at Γ. Here k is in the reciprocal axes of the conventional cell."]}, "run_times": {"relaxation_and_ground_state": ["The learned potential PET-MAD, first guess at the structure, which DFT may not use (16 atoms): 9 s on 4 vCPUs (AMD EPYC).", "r²SCAN single point, 3 runs (16 atoms): from 4 s (48 k-points) to 32 s (180 k-points) on 4 vCPUs, summing to 45 s.", "r²SCAN relaxation (16 atoms, 80 k-points, 5 steps): 28 s on 4 vCPUs (Intel Xeon 6975P-C).", "r²SCAN single point with band energies, 2 runs (16 atoms, 96 k-points): 11 s (bands at 22 k-points) and 29 s (bands at 118 k-points) on 4 vCPUs.", "r²SCAN+SOC single point with band energies (16 atoms, 48 k-points, bands at 12 k-points): 21 s on 4 vCPUs (AMD EPYC 9R45).", "Together these used 9.5 vCPU-minutes."]}}